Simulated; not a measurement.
{"material": "amorphous Ge₀.₅Ta₀.₅O₁.₃₇N₀.₅₉ on 4H-SiC", "family": "amorphous insulators on GaN and silicon carbide", "design": {"channel": "4H-SiC", "host": "Ta", "guest": "Ge", "share": 0.5, "nitrogen": 0.3}, "what": "one cell of amorphous Ge₀.₅Ta₀.₅O₁.₃₇N₀.₅₉", "formula": "Ta18Ge18N20O51", "method": "Quenched from the melt with the learned potential PET-MAD, which also gave the vibrations, and relaxed with its cell in r²SCAN (our DFT code). The gap with vibrations is from one snapshot, so its difference from the gap at rest is noisy. A gap is at Γ. It passes over one filled level for every 20 anions, and up to as many empty ones that are spread over fewer than ten atoms. The optical permittivity is from r²SCAN in VASP.", "check_against_measurements": {"summary": "Barriers for holes were compared with 18 photoemission values from three groups, mostly of simple oxides on GaN. A change of insulator within one group's values was 0.63 eV off, against 1.03 eV for predicting no change, but among the metal oxides alone it was hardly better than predicting no change. Barriers for electrons failed the same check (1.6 eV off, no better than no change), and oxynitrides, the interface's own dipole and the other properties are unchecked.", "properties": {"barrier for holes": {"bar": "missed, with an error in a change of 0.63 eV, where 0.5 was allowed and predicting no change gives 1.03", "least_change_taken_as_resolved": "0.65 eV"}}, "failed": {"barrier for electrons": "an error in a change of 1.63 eV, against a bar of 0.50 and 1.60 for predicting no change"}}, "known_limit": "Against 12 measured cases on GaN and SiC, ten of this method's conduction edges were within about 0.8 eV, as often high as low. MgO's was about 3 eV too low, and that of an oxide of Al and Ti 1.5 eV too high. So a change in the barrier for electrons between insulators was no better than predicting none.", "caveats": ["By our own rule, a cell is partly crystallised if its cations' strongest Bragg peak is over half a perfect crystal's. Glassy ones have 0.15 to 0.4 of it, and some lie between.", "The hybrid's gaps of these glasses can miss those of real films by about 2 eV either way. Silica's is 9.9 eV against a measured 8.9 (Afanas'ev and Stesmans, 2000), and MgO's barriers on GaN are 2.3 eV for holes and 0.1 for electrons, against a measured 1.2 and 2.8 (Supardan and colleagues, 2019)."], "quench_ps": 15.0, "partly_crystallised": false, "density_g_cm3": 5.896, "optical_permittivity_zz": 4.081, "gap_ev": {"r2scan": 3.073, "hse06": 3.981, "dielectric_dependent_pbe0": 4.697, "dielectric_dependent_pbe0_with_vibrations": 4.587}, "cations": {"Ge": {"anions_around": 4.0, "median_bond_angstrom": 1.783}, "Ta": {"anions_around": 5.5, "median_bond_angstrom": 1.982}}, "largest_force_left_ev_angstrom": 0.047, "structure_from_learned_potential": {"lattice_angstrom": [[11.695, 0.0, 0.0], [0.0, 11.695, 0.0], [0.0, 0.0, 11.695]], "sites_fractional": [["O", 0.5724, 0.0465, 0.2424], ["Ta", 0.046, 0.8671, 0.1957], ["O", 0.483, 0.6324, 0.7808], ["O", 0.9492, 0.7152, 0.7353], ["Ge", 0.2295, 0.7222, 0.5553], ["Ge", 0.0887, 0.3485, 0.6546], ["Ge", 0.2229, 0.184, 0.4646], ["Ge", 0.0234, 0.6079, 0.0748], ["Ge", 0.1249, 0.0331, 0.9762], ["Ta", 0.6505, 0.2124, 0.6084], ["N", 0.3543, 0.6152, 0.2203], ["N", 0.683, 0.2689, 0.2409], ["O", 0.7195, 0.7403, 0.735], ["O", 0.7203, 0.0482, 0.0633], ["O", 0.0631, 0.7017, 0.1775], ["O", 0.5347, 0.9527, 0.9086], ["O", 0.2073, 0.1206, 0.0696], ["Ta", 0.7243, 0.3883, 0.8717], ["O", 0.0908, 0.7194, 0.4922], ["O", 0.1357, 0.5779, 0.9797], ["O", 0.4114, 0.2918, 0.2647], ["O", 0.7998, 0.0962, 0.2934], ["O", 0.0379, 0.0031, 0.2868], ["Ge", 0.0124, 0.2756, 0.8852], ["O", 0.9237, 0.6715, 0.9854], ["N", 0.5259, 0.8042, 0.6019], ["O", 0.6514, 0.5172, 0.6487], ["O", 0.6745, 0.3575, 0.0214], ["N", 0.5059, 0.3352, 0.6081], ["N", 0.7753, 0.5396, 0.855], ["N", 0.0486, 0.9274, 0.0511], ["O", 0.0421, 0.1307, 0.8911], ["Ta", 0.428, 0.3216, 0.8939], ["Ta", 0.3014, 0.2024, 0.1768], ["Ta", 0.3644, 0.4559, 0.2749], ["O", 0.611, 0.8048, 0.1003], ["O", 0.8718, 0.3116, 0.9041], ["N", 0.562, 0.0749, 0.6746], ["O", 0.3586, 0.0755, 0.2521], ["Ta", 0.96, 0.1151, 0.5671], ["O", 0.5536, 0.4076, 0.8527], ["Ge", 0.1788, 0.4553, 0.9098], ["O", 0.2215, 0.9738, 0.8744], ["O", 0.7471, 0.5047, 0.1816], ["N", 0.2294, 0.3244, 0.5754], ["O", 0.3283, 0.7462, 0.4448], ["O", 0.6975, 0.3546, 0.4828], ["Ta", 0.4774, 0.0902, 0.3703], ["Ge", 0.3099, 0.7505, 0.2886], ["N", 0.4567, 0.7989, 0.2708], ["Ta", 0.794, 0.7492, 0.3493], ["Ta", 0.5249, 0.6738, 0.1792], ["Ge", 0.6472, 0.3947, 0.1631], ["N", 0.3702, 0.1612, 0.4994], ["O", 0.2033, 0.8463, 0.254], ["Ta", 0.8338, 0.6886, 0.8505], ["Ta", 0.6596, 0.9117, 0.0014], ["O", 0.1285, 0.1029, 0.5461], ["Ge", 0.043, 0.1497, 0.296], ["O", 0.2653, 0.579, 0.5957], ["O", 0.3025, 0.7432, 0.8728], ["Ta", 0.473, 0.079, 0.8124], ["Ta", 0.5425, 0.7827, 0.4202], ["O", 0.5596, 0.6288, 0.5041], ["N", 0.6435, 0.6822, 0.2989], ["N", 0.3302, 0.4722, 0.8909], ["Ta", 0.5762, 0.4523, 0.5201], ["Ge", 0.2023, 0.4729, 0.5114], ["O", 0.2266, 0.4782, 0.3681], ["O", 0.6045, 0.1656, 0.4444], ["Ge", 0.0804, 0.3597, 0.1497], ["O", 0.0044, 0.2327, 0.1742], ["N", 0.0922, 0.3856, 0.8015], ["O", 0.6863, 0.8557, 0.4232], ["Ta", 0.7903, 0.2303, 0.3901], ["Ge", 0.2617, 0.8597, 0.7856], ["O", 0.8751, 0.3646, 0.3441], ["Ge", 0.8714, 0.4865, 0.2616], ["Ge", 0.3742, 0.2587, 0.6218], ["Ge", 0.3917, 0.6231, 0.8995], ["N", 0.9864, 0.4794, 0.156], ["N", 0.4686, 0.9503, 0.4497], ["N", 0.1846, 0.2058, 0.3189], ["O", 0.9891, 0.2389, 0.6746], ["Ge", 0.485, 0.9482, 0.6035], ["O", 0.8755, 0.6068, 0.3472], ["N", 0.3638, 0.2148, 0.7743], ["Ta", 0.5923, 0.6707, 0.6743], ["N", 0.1759, 0.8158, 0.6659], ["N", 0.795, 0.1554, 0.5566], ["O", 0.5423, 0.1847, 0.9038], ["O", 0.2297, 0.3745, 0.1727], ["Ge", 0.6904, 0.1216, 0.1932], ["O", 0.8798, 0.8299, 0.2431], ["O", 0.4527, 0.4631, 0.4092], ["O", 0.7696, 0.8312, 0.9238], ["O", 0.9614, 0.9538, 0.6067], ["O", 0.3785, 0.9505, 0.7251], ["O", 0.4777, 0.6487, 0.0163], ["O", 0.1072, 0.3406, 0.9984], ["Ta", 0.9913, 0.7947, 0.6002], ["O", 0.7093, 0.2876, 0.7375], ["O", 0.5209, 0.4813, 0.1822], ["O", 0.3837, 0.2681, 0.0377], ["O", 0.057, 0.4584, 0.5561], ["O", 0.87, 0.7642, 0.5033], ["N", 0.9565, 0.1808, 0.4188]]}, "structure_after_r2scan": {"lattice_angstrom": [[11.738, -0.011, -0.005], [-0.011, 11.521, 0.154], [-0.005, 0.154, 11.791]], "sites_fractional": [["O", 0.5688, 0.0503, 0.2436], ["Ta", 0.052, 0.8646, 0.1905], ["O", 0.4872, 0.6405, 0.7858], ["O", 0.9482, 0.7079, 0.7393], ["Ge", 0.2264, 0.7272, 0.557], ["Ge", 0.0876, 0.3487, 0.655], ["Ge", 0.2206, 0.1835, 0.4663], ["Ge", 0.026, 0.6099, 0.0708], ["Ge", 0.1354, 0.0336, 0.974], ["Ta", 0.6482, 0.2122, 0.6137], ["N", 0.357, 0.6177, 0.2272], ["N", 0.6791, 0.2685, 0.2419], ["O", 0.7228, 0.7394, 0.7316], ["O", 0.7139, 0.0514, 0.0624], ["O", 0.072, 0.6979, 0.175], ["O", 0.5281, 0.9468, 0.9063], ["O", 0.2117, 0.1207, 0.0698], ["Ta", 0.7221, 0.3845, 0.875], ["O", 0.0892, 0.7212, 0.4934], ["O", 0.1342, 0.5826, 0.9722], ["O", 0.4112, 0.2878, 0.2706], ["O", 0.7969, 0.0933, 0.2933], ["O", 0.0358, 0.9986, 0.2807], ["Ge", 0.0128, 0.2771, 0.8872], ["O", 0.9208, 0.6738, 0.9875], ["N", 0.5332, 0.8065, 0.5972], ["O", 0.6493, 0.514, 0.6505], ["O", 0.666, 0.3529, 0.0223], ["N", 0.5092, 0.3311, 0.6067], ["N", 0.7701, 0.539, 0.8613], ["N", 0.0586, 0.9221, 0.0439], ["O", 0.0489, 0.1312, 0.8904], ["Ta", 0.4281, 0.3212, 0.8954], ["Ta", 0.3014, 0.2019, 0.1787], ["Ta", 0.3631, 0.4558, 0.2797], ["O", 0.608, 0.8085, 0.1017], ["O", 0.8714, 0.3084, 0.9072], ["N", 0.5547, 0.0773, 0.679], ["O", 0.3572, 0.0725, 0.2555], ["Ta", 0.957, 0.1124, 0.5687], ["O", 0.5522, 0.4067, 0.8493], ["Ge", 0.1784, 0.4587, 0.9055], ["O", 0.2403, 0.9818, 0.8744], ["O", 0.7503, 0.5051, 0.1722], ["N", 0.2276, 0.3253, 0.5753], ["O", 0.3244, 0.7545, 0.4474], ["O", 0.6992, 0.3611, 0.4788], ["Ta", 0.4782, 0.0995, 0.3692], ["Ge", 0.3136, 0.7554, 0.2931], ["N", 0.4608, 0.8006, 0.2751], ["Ta", 0.7996, 0.7468, 0.3461], ["Ta", 0.5264, 0.6747, 0.1823], ["Ge", 0.6463, 0.3965, 0.1624], ["N", 0.3681, 0.1627, 0.5006], ["O", 0.2069, 0.8499, 0.2519], ["Ta", 0.8313, 0.6899, 0.8531], ["Ta", 0.6555, 0.9139, 0.9983], ["O", 0.1249, 0.1022, 0.5484], ["Ge", 0.0409, 0.1461, 0.2976], ["O", 0.2635, 0.58, 0.5951], ["O", 0.3051, 0.7472, 0.8768], ["Ta", 0.4592, 0.0751, 0.8143], ["Ta", 0.5517, 0.7899, 0.4193], ["O", 0.5641, 0.6317, 0.5033], ["N", 0.6491, 0.6829, 0.2963], ["N", 0.33, 0.4747, 0.8903], ["Ta", 0.578, 0.4546, 0.5182], ["Ge", 0.1999, 0.4757, 0.5103], ["O", 0.2243, 0.478, 0.3678], ["O", 0.608, 0.167, 0.446], ["Ge", 0.0822, 0.3583, 0.1483], ["O", 0.0062, 0.2294, 0.1728], ["N", 0.0914, 0.3875, 0.7998], ["O", 0.6952, 0.8604, 0.4156], ["Ta", 0.7864, 0.2264, 0.3903], ["Ge", 0.2614, 0.8606, 0.784], ["O", 0.8746, 0.3588, 0.3381], ["Ge", 0.8723, 0.484, 0.255], ["Ge", 0.3727, 0.26, 0.6215], ["Ge", 0.3943, 0.6251, 0.9025], ["N", 0.988, 0.4783, 0.1523], ["N", 0.4739, 0.9559, 0.4501], ["N", 0.1822, 0.203, 0.3206], ["O", 0.988, 0.2378, 0.6732], ["Ge", 0.4872, 0.9509, 0.6025], ["O", 0.8776, 0.6012, 0.3431], ["N", 0.3602, 0.22, 0.7754], ["Ta", 0.5949, 0.67, 0.6749], ["N", 0.1719, 0.8143, 0.67], ["N", 0.7943, 0.1593, 0.5591], ["O", 0.5329, 0.1773, 0.9056], ["O", 0.2309, 0.375, 0.1735], ["Ge", 0.6893, 0.1219, 0.1922], ["O", 0.8851, 0.8245, 0.2367], ["O", 0.4479, 0.4625, 0.4146], ["O", 0.7641, 0.8322, 0.9208], ["O", 0.9558, 0.9478, 0.6083], ["O", 0.3765, 0.9473, 0.7153], ["O", 0.4781, 0.6465, 0.0206], ["O", 0.1075, 0.3427, 0.9979], ["Ta", 0.9862, 0.7875, 0.6013], ["O", 0.7071, 0.2825, 0.742], ["O", 0.5219, 0.483, 0.1892], ["O", 0.3873, 0.2701, 0.0431], ["O", 0.055, 0.4606, 0.5543], ["O", 0.8685, 0.7536, 0.5035], ["N", 0.9521, 0.1719, 0.4178]]}, "run_times": ["r²SCAN and HSE06 on the channel's crystal in our DFT code (8 atoms): 8 s on 16 vCPUs (Intel Xeon).", "melt, quench and vibrations of the glass with PET-MAD, 6 runs (107 atoms): 2,219 to 2,381 s each on 4 vCPUs (AMD EPYC).", "r²SCAN relaxation of the glass in our DFT code, 6 runs (107 atoms): 186 to 744 s each on 16 vCPUs (AMD EPYC, Intel Xeon).", "levels of the glass in our DFT code, once with HSE06 and twice with dielectric-dependent PBE0, 6 runs (107 atoms): 331 to 685 s each on 16 vCPUs (AMD EPYC, Intel Xeon).", "melt and quench of the insulator on the channel with PET-MAD, 10 runs (279 atoms): 1,032 to 4,275 s each on 16 vCPUs (AMD EPYC, Intel Xeon).", "r²SCAN relaxation of the stack in our DFT code, 10 runs (375 atoms): 176 to 463 s each on 16 vCPUs (AMD EPYC, Intel Xeon)."]}